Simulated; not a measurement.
{"formula": "CuSCN", "space_group": "P6_3mc", "property": "elastic stiffness", "method": {"name": "r²SCAN, from the stresses under strains of about 1% with the atoms relaxed, at 0 K", "program": "dft", "known_error": "In our tests of r²SCAN on semiconductors and insulators without moments, the bulk modulus was typically 6% from the measured one (167 crystals), and the shear modulus 4%, mostly too high (57)."}, "notes": ["The constants are the independent ones, in Voigt's notation, with x along a and y in the plane of a and b.", "The first three moduli are a polycrystal's, as Hill's means of Reuss's and Voigt's bounds, and they give the sound speeds and the Debye temperature. The hydrostatic bulk modulus is a single crystal's, in the limit of zero pressure. The minimum conductivity is Cahill's estimate of what vibrations alone would carry in the same solid fully disordered, at high temperature, and isn't the crystal's.", "An elastically stable crystal can still have unstable vibrations.", "The remaining notes are on the crystal's structure and ground state.", "r²SCAN puts Cu's and Ag's filled d levels too high, so such a compound's gap is typically 0.6 to 1.1 eV too narrow, and can close."], "caution": "Some of these results are doubtful; see the notes after them.", "values": {"bulk_modulus_GPa": 52.9, "shear_modulus_GPa": 16.4, "young_modulus_GPa": 44.7, "poisson_ratio": 0.36, "elastically_stable": true, "elastic_constants_GPa": {"C11": 57.5, "C12": 33.5, "C13": 35.6, "C33": 223, "C44": 8.2}, "density_g_per_cm3": 2.98, "hydrostatic_bulk_modulus_GPa": 45.0, "bulk_modulus_bounds_GPa": [45.0, 60.8], "shear_modulus_bounds_GPa": [11.6, 21.2], "universal_anisotropy_index": 4.5, "bulk_over_shear_modulus": 3.22, "young_moduli_along_x_y_z_GPa": [36.9, 36.9, 195], "linear_compressibilities_along_x_y_z_per_TPa": [10.6, 10.6, 1.12], "longitudinal_sound_speed_km_per_s": 5.01, "transverse_sound_speed_km_per_s": 2.35, "mean_sound_speed_km_per_s": 2.64, "debye_temperature_K": 306, "minimum_lattice_thermal_conductivity_W_per_m_K": 0.82}, "measured": ["Measured on CuSCN (phase not stated): density 2843 kg/m³ (298 K)."], "structure": {"cell": {"a": 3.789, "c": 10.915}, "sites": [["Cu", "2b", "1/3", "2/3", 0], ["C", "2b", "1/3", "2/3", 0.2793], ["N", "2b", "1/3", "2/3", 0.1726], ["S", "2b", "1/3", "2/3", 0.4315]], "relaxed_in": "r²SCAN", "starting_structure": "a calculated one from the Materials Project"}, "ground_state": {"method": "r²SCAN", "program": "dft", "energy_above_hull_meV_per_atom": 286, "magnetic_order": "none"}, "notes_on_the_results": {"notes": ["The crystal is so anisotropic that its polycrystal's moduli are only a rough guide."]}, "run_times": {"this_property": ["r²SCAN relaxation in a fixed cell for the elastic constants, 3 runs (8 atoms, 192 k-points): from 10 s (4 steps) to 32 s (2 steps) on 4 vCPUs, summing to 62 s.", "r²SCAN relaxation in a fixed cell for the elastic constants, 2 runs (8 atoms, 192 k-points, 4 steps): 8 to 11 s each on 16 vCPUs (AMD EPYC).", "Together these used 9.2 vCPU-minutes."]}}